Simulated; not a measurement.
{"reaction": "W(NEtMe)5 → W(NHMe)(NEtMe)4 + C2H4", "what": "Loss of an alkene from NEtMe in pentakis(ethylmethylamido)tungsten, in the gas", "ligands": {"NEtMe": "ethylmethylamido", "NHMe": "methylamido"}, "about": "Each species is calculated as one uncharged molecule in vacuum, in its lowest form found, whatever its form in a real solid, liquid or vapour. Molecules are chosen to fill series, and some have never been made.", "series": ["Loss of an alkene from NEtMe in M(NEtMe)5, in the gas", "Loss of an alkene from X in WX5, in the gas"], "method": {"program": "The DFT code, in Gaussian basis sets, with all electrons and scalar relativity (X2C).", "structures": "Shapes, conformers and spins were searched with the learned potential OrbMol-v2. The lowest few of each spin were then relaxed in PBE0-D3(BJ), which also gave the harmonic vibrations. That used x2c-TZVPPall on C and H, and the energies' basis on other atoms.", "energies": "Single points on those structures, each with a search for lower electronic states, in x2c-TZVPPall (quadruple zeta from K on) with added diffuse functions, and with no counterpoise correction. Open shells are unrestricted, and so is a singlet where that lowers it. Each species has the spin that is lowest in ωB97M-V, which is the main method. ωB97M(2) is a double hybrid. Its second-order term can fail badly for a partly filled d shell, above all in the first row.", "thermal_terms": "An ideal gas at 1 bar, of rigid rotors with PBE0-D3(BJ)'s unscaled harmonic vibrations. The entropy of modes under about 100 cm⁻¹ is damped by Grimme's formula. Only one conformer counts, so entropies and free energies of floppy molecules are rough. All the methods share these terms, and the spin–orbit shift.", "charges_and_bond_orders": "Intrinsic charges and spin populations come from the DFT code's own form of intrinsic atomic orbitals, and bond orders are Wiberg–Mayer indices in similar orbitals.", "spin_orbit_coupling": "Its shift is that of self-consistent two-component PBE0, in a triple-zeta basis with spin–orbit core potentials on heavy atoms. A light degenerate radical has its first-order lowering instead, and a free F, Cl or Br atom has its hydride's shift plus that lowering (an atom's from the DFT code's built-in PBE atom)."}, "check_against_measurements": "This kind of step is unchecked, as the check had no such case. On 16 measured enthalpies of reductive elimination (of H2, CH4, SiH4 or a halogen, mostly from groups 13 and 14), ωB97M-V is off by a mean of 11 kJ/mol (3.7%), and passes the marks that were set beforehand.", "check_of_the_search": "Of 139 random reactions that were searched again, with 2.5 times the effort and other random starts, 0 of 263 species and 2 of 32 saddles came out over 4 kJ/mol lower. The largest fall in a barrier was 41 kJ/mol (13%). The reaction enthalpies moved by a mean of 0.1 kJ/mol (0.04%). That leaves out 1 whose repeat hadn't ended.", "products_less_reactants": {"enthalpy_at_298_K_kJ_per_mol": {"ωB97M-V": 70.9, "PBE0-D3(BJ)": 82.7, "r²SCAN-D4": 74.4, "ωB97M(2)": 73.4}, "agreement": "The 4 values agree on its sign. They span 12 kJ/mol, or 17% of ωB97M-V's.", "its_parts_kJ_per_mol": {"ωB97M-V electronic energy": 79.2, "spin–orbit shift": 0.6, "PBE0-D3(BJ) zero-point energy": -11.3, "heating to 298 K": 2.5}, "PBE0-D3(BJ)_entropy_at_298_K_J_per_mol_K": 165, "ωB97M-V_Gibbs_energy_at_1_bar_kJ_per_mol": {"298 K": 22, "500 K": -13, "700 K": -47}, "D3(BJ)_dispersion's_part_of_PBE0's_value_kJ_per_mol": 23.9}, "barrier": {"path": "One step, in the reactant's spin, in which a hydrogen moves from the alkyl group's second carbon to the ligand's donor atom, whose bond to that group breaks. No other mechanism was searched, and one may be faster.", "search": "It's the lowest found in 48 tries with the learned potential OrbMol-v2, refined in PBE0-D3(BJ). Only the potential's own saddle, which lies close by, was followed downhill to both sides.", "check_against_measurements": "This kind of step is unchecked, as the check had no such case. A check on 9 measured activation energies (of β-hydride elimination from alkyls of B, Al and Ga, and of the decay of SiH4, Si2H6 and GeH4) missed its marks, as only 5 gave a saddle in PBE0. With ωB97M-V added for such saddles, 9 of the same cases give one, and ωB97M-V is off by a mean of 10 kJ/mol (6.3%), and most on Si2H6, whose saddle lies under its products. Its changes between like molecules are 83% off, and too few are clear for a verdict.", "from_the_separate_reactants_to_the_saddle_without_tunnelling": {"enthalpy_at_298_K_kJ_per_mol": {"ωB97M-V": 234.9, "PBE0-D3(BJ)": 227.0, "r²SCAN-D4": 223.5, "ωB97M(2)": 236.1}, "agreement": "The 4 values agree on its sign. They span 13 kJ/mol, or 5% of ωB97M-V's.", "its_parts_kJ_per_mol": {"ωB97M-V electronic energy": 248.7, "spin–orbit shift": 0.5, "PBE0-D3(BJ) zero-point energy": -13.8, "heating to 298 K": -0.5}, "PBE0-D3(BJ)_entropy_at_298_K_J_per_mol_K": -4, "ωB97M-V_Gibbs_energy_at_1_bar_kJ_per_mol": {"298 K": 236, "500 K": 237, "700 K": 237}, "D3(BJ)_dispersion's_part_of_PBE0's_value_kJ_per_mol": -3.9}, "saddle_in_PBE0-D3(BJ)": {"imaginary_wavenumber_cm⁻¹": 1190, "breaking": [{"bond": "C–H", "length_Å": 1.618, "order": 0.34}, {"bond": "N–C", "length_Å": 1.525, "order": 0.91}], "forming": [{"bond": "N–H", "length_Å": 1.18, "order": 0.53}], "moving_hydrogen's_intrinsic_charge_e": 0.24, "centre's_intrinsic_charge_e": 1.48, "atoms_Å": "W 0.000 0.000 0.000; C 0.715 -0.370 3.823; C -0.509 -0.458 2.923; N -0.503 0.509 1.837; C -0.765 1.851 2.305; H 0.803 0.607 4.300; H 1.626 -0.547 3.249; H 0.656 -1.120 4.615; H -0.561 -1.464 2.503; H -1.416 -0.325 3.530; H -1.745 1.887 2.801; H -0.023 2.210 3.028; H -0.784 2.552 1.475; C 2.869 -1.509 -2.355; C 2.799 -0.684 -1.079; N 1.637 -1.015 -0.265; C 1.858 -2.242 0.485; H 2.914 -2.581 -2.155; H 1.997 -1.315 -2.982; H 3.761 -1.240 -2.923; H 3.710 -0.840 -0.487; H 2.773 0.371 -1.346; H 2.130 -3.072 -0.175; H 0.965 -2.531 1.036; H 2.678 -2.107 1.201; C -0.487 0.460 -3.945; C -0.192 1.308 -2.719; N -0.853 0.837 -1.516; C -2.276 1.083 -1.478; H -0.149 -0.568 -3.797; H 0.035 0.869 -4.812; H -1.552 0.435 -4.182; H 0.884 1.351 -2.544; H -0.495 2.346 -2.906; H -2.694 0.811 -0.507; H -2.487 2.146 -1.645; H -2.814 0.503 -2.237; C 1.914 3.535 -1.362; C 0.926 3.177 -0.275; N 1.354 1.745 0.027; C 2.357 1.768 1.088; H 1.459 3.845 -2.304; H 2.673 4.259 -1.063; H 2.005 1.979 -0.929; H -0.114 3.160 -0.609; H 0.975 3.772 0.642; H 2.811 0.784 1.208; H 1.923 2.059 2.045; H 3.147 2.484 0.828; C -2.056 -2.633 -2.058; C -1.069 -2.671 -0.900; N -1.210 -1.579 0.052; C -2.428 -1.717 0.819; H -1.858 -3.457 -2.747; H -1.960 -1.699 -2.611; H -3.090 -2.728 -1.722; H -0.057 -2.643 -1.308; H -1.173 -3.629 -0.370; H -2.435 -2.650 1.400; H -2.547 -0.882 1.505; H -3.312 -1.738 0.172"}}, "rates": {"method": "Transition-state theory for this one path, with no tunnelling or recrossing. It's capped where the step or its reverse would outrun the collisions of hard spheres 5 Å across. It's the forward rate alone, in the high-pressure limit, so a small molecule at a reactor's pressure can be far slower, and a surface far faster. The rates aren't checked against measurements, and an error of 10 kJ/mol changes one 8-fold at 300 °C. The methods share their entropies, whose error can be tenfold too, and isn't in the spread.", "200 °C": {"log10_of_the_rate_per_s": {"ωB97M-V": -13.1, "PBE0-D3(BJ)": -12.3, "r²SCAN-D4": -11.9, "ωB97M(2)": -13.3}, "spread_across_methods_in_powers_of_ten": 1.4, "in_ωB97M-V": {"set_by": "the saddle", "ΔH_kJ_per_mol": 235, "log10_of_the_prefactor_of_exp(−ΔH/RT)_per_s": 12.8}}, "300 °C": {"log10_of_the_rate_per_s": {"ωB97M-V": -8.5, "PBE0-D3(BJ)": -7.8, "r²SCAN-D4": -7.5, "ωB97M(2)": -8.6}, "spread_across_methods_in_powers_of_ten": 1.1, "in_ωB97M-V": {"set_by": "the saddle", "ΔH_kJ_per_mol": 235, "log10_of_the_prefactor_of_exp(−ΔH/RT)_per_s": 12.9}}, "400 °C": {"log10_of_the_rate_per_s": {"ωB97M-V": -5.3, "PBE0-D3(BJ)": -4.7, "r²SCAN-D4": -4.4, "ωB97M(2)": -5.4}, "spread_across_methods_in_powers_of_ten": 1.0, "in_ωB97M-V": {"set_by": "the saddle", "ΔH_kJ_per_mol": 235, "log10_of_the_prefactor_of_exp(−ΔH/RT)_per_s": 12.9}}}, "species": [{"species": "W(NEtMe)5", "name": "pentakis(ethylmethylamido)tungsten", "formula": "C15H40N5W", "spin": "doublet", "⟨S²⟩_in_ωB97M-V": 0.756, "starts_relaxed": {"by the learned potential": 60, "by DFT, until clearly higher": 3}, "in_PBE0-D3(BJ)": {"bonds_to_the_centre": [{"ligand": "NEtMe", "count": 1, "distances_Å": {"W–N": 1.978}, "bond_order": 0.93, "relaxed_force_constant_N_per_m": 317, "ligand's_intrinsic_charge_e": -0.29}, {"ligand": "NEtMe", "count": 2, "distances_Å": {"W–N": 1.948}, "bond_order": 1.05, "relaxed_force_constant_N_per_m": 347, "ligand's_intrinsic_charge_e": -0.21}, {"ligand": "NEtMe", "count": 1, "distances_Å": {"W–N": 2.115}, "bond_order": 0.69, "relaxed_force_constant_N_per_m": 182, "ligand's_intrinsic_charge_e": -0.44}, {"ligand": "NEtMe", "count": 1, "distances_Å": {"W–N": 2.003}, "bond_order": 0.89, "relaxed_force_constant_N_per_m": 286, "ligand's_intrinsic_charge_e": -0.3}], "angles_degrees": {"N–W–N": [86, 87, 90, 93, 97, 115, 116, 129, 175]}, "centre's_charge_e": {"intrinsic": 1.47, "Bader": 2.44}, "centre's_intrinsic_spin_population": 0.83, "dipole_moment_D": 1.6, "highest_filled_level_eV": -3.79, "orbital_gap_eV": 2.9, "zero_point_energy_kJ_per_mol": 1453.3, "entropy_at_298_K_J_per_mol_K": 794, "strongest_harmonic_infrared_bands_[cm⁻¹,km/mol]": [[1017, 354], [2891, 161], [2945, 165], [2978, 286], [2989, 341]], "atoms_Å": "W 0.000 0.000 0.000; C 0.771 -0.675 3.780; C -0.479 -0.594 2.914; N -0.406 0.432 1.887; C -0.482 1.757 2.460; H 0.958 0.254 4.320; H 1.647 -0.887 3.163; H 0.670 -1.473 4.518; H -0.637 -1.562 2.439; H -1.352 -0.411 3.559; H -1.382 1.842 3.084; H 0.378 2.000 3.095; H -0.543 2.511 1.682; C 3.059 -1.378 -2.259; C 2.839 -0.607 -0.966; N 1.636 -1.024 -0.260; C 1.826 -2.312 0.385; H 3.182 -2.449 -2.091; H 2.216 -1.236 -2.937; H 3.962 -1.019 -2.759; H 3.713 -0.732 -0.311; H 2.745 0.453 -1.189; H 2.069 -3.101 -0.334; H 0.931 -2.614 0.924; H 2.655 -2.256 1.102; C -0.362 0.200 -4.001; C -0.106 1.112 -2.812; N -0.826 0.722 -1.620; C -2.238 1.007 -1.661; H -0.062 -0.824 -3.772; H 0.209 0.540 -4.868; H -1.416 0.187 -4.286; H 0.959 1.116 -2.576; H -0.368 2.145 -3.082; H -2.713 0.764 -0.708; H -2.419 2.072 -1.858; H -2.758 0.429 -2.435; C 1.791 3.765 -1.357; C 0.800 3.052 -0.441; N 1.205 1.737 -0.013; C 2.350 1.823 0.859; H 1.395 4.736 -1.665; H 2.744 3.944 -0.857; H 1.988 3.176 -2.255; H -0.164 2.978 -0.949; H 0.633 3.711 0.433; H 2.536 0.869 1.355; H 2.200 2.577 1.649; H 3.279 2.103 0.341; C -2.136 -2.705 -1.984; C -1.141 -2.688 -0.831; N -1.265 -1.552 0.066; C -2.522 -1.588 0.779; H -1.935 -3.556 -2.638; H -2.049 -1.794 -2.576; H -3.167 -2.794 -1.639; H -0.133 -2.687 -1.249; H -1.248 -3.622 -0.256; H -2.640 -2.529 1.337; H -2.585 -0.760 1.482; H -3.383 -1.512 0.103"}}, {"species": "W(NHMe)(NEtMe)4", "name": "tetrakis(ethylmethylamido)(methylamido)tungsten", "formula": "C13H36N5W", "spin": "doublet", "⟨S²⟩_in_ωB97M-V": 0.754, "starts_relaxed": {"by the learned potential": 48, "by DFT, until clearly higher": 3}, "in_PBE0-D3(BJ)": {"bonds_to_the_centre": [{"ligand": "NHMe", "count": 1, "distances_Å": {"W–N": 2.021}, "bond_order": 0.85, "relaxed_force_constant_N_per_m": 244, "ligand's_intrinsic_charge_e": -0.34}, {"ligand": "NEtMe", "count": 2, "distances_Å": {"W–N": 1.969}, "bond_order": 0.95, "relaxed_force_constant_N_per_m": 331, "ligand's_intrinsic_charge_e": -0.27}, {"ligand": "NEtMe", "count": 1, "distances_Å": {"W–N": 1.981}, "bond_order": 0.95, "relaxed_force_constant_N_per_m": 297, "ligand's_intrinsic_charge_e": -0.28}, {"ligand": "NEtMe", "count": 1, "distances_Å": {"W–N": 2.021}, "bond_order": 0.84, "relaxed_force_constant_N_per_m": 272, "ligand's_intrinsic_charge_e": -0.32}], "angles_degrees": {"N–W–N": [85, 87, 91, 92, 93, 117, 121, 122, 176]}, "centre's_charge_e": {"intrinsic": 1.49, "Bader": 2.46}, "centre's_intrinsic_spin_population": 0.89, "dipole_moment_D": 0.38, "highest_filled_level_eV": -3.99, "orbital_gap_eV": 3.23, "zero_point_energy_kJ_per_mol": 1307.7, "entropy_at_298_K_J_per_mol_K": 740, "strongest_harmonic_infrared_bands_[cm⁻¹,km/mol]": [[1023, 412], [2964, 212], [2975, 363], [2995, 225], [3130, 167]], "atoms_Å": "W 0.000 0.000 0.000; C 2.239 -2.181 0.503; N 0.958 -1.780 -0.021; H 2.159 -2.841 1.378; H 2.808 -1.300 0.810; H 2.847 -2.710 -0.241; H 0.520 -2.563 -0.484; C -2.490 -0.740 3.118; C -1.600 0.364 2.569; N -0.388 -0.123 1.926; C 0.421 -0.897 2.846; H -3.402 -0.308 3.537; H -2.001 -1.309 3.910; H -2.775 -1.437 2.328; H -2.167 0.947 1.846; H -1.334 1.043 3.393; H 1.457 -0.934 2.522; H 0.406 -0.429 3.839; H 0.068 -1.929 2.956; C 2.379 0.777 -3.057; C 2.551 0.182 -1.667; N 1.686 0.784 -0.673; C 2.141 2.097 -0.278; H 2.590 1.848 -3.071; H 3.058 0.297 -3.765; H 1.355 0.630 -3.409; H 3.600 0.293 -1.353; H 2.338 -0.886 -1.708; H 1.997 2.852 -1.062; H 1.620 2.448 0.610; H 3.212 2.067 -0.039; C -3.443 -1.930 -0.603; C -2.714 -0.692 -1.106; N -1.278 -0.873 -1.237; C -0.959 -1.895 -2.208; H -3.002 -2.282 0.331; H -4.495 -1.701 -0.423; H -3.402 -2.748 -1.323; H -2.899 0.136 -0.420; H -3.143 -0.403 -2.078; H -1.153 -2.918 -1.855; H 0.086 -1.836 -2.507; H -1.571 -1.751 -3.107; C -0.761 3.258 -2.124; C -1.593 2.281 -1.303; N -0.939 1.787 -0.103; C -0.861 2.837 0.888; H -1.323 3.581 -3.003; H -0.491 4.153 -1.561; H 0.157 2.778 -2.466; H -2.545 2.764 -1.030; H -1.834 1.434 -1.941; H -0.316 3.717 0.524; H -1.862 3.186 1.180; H -0.352 2.486 1.785"}}, {"species": "C2H4", "name": "ethylene", "formula": "C2H4", "smiles": "C=C", "spin": "singlet"}], "run_times": ["search over shapes, conformers and spins, with the learned potential OrbMol-v2, 3 runs (6 to 61 atoms): 14 to 1,915 s each on 4 vCPUs (AMD EPYC).", "PBE0-D3(BJ) relaxations and vibrations, in the DFT code, 2 runs (55 to 61 atoms): 2,730 to 6,732 s each on 32 vCPUs (AMD EPYC).", "single points in four functionals, with PBE0's charges and bond orders, in the DFT code, 3 runs (55 to 61 atoms): 634 to 1,393 s each on 32 vCPUs (AMD EPYC).", "PBE0-D3(BJ) relaxations and vibrations, in the DFT code (6 atoms): 10 s on 4 vCPUs (AMD EPYC).", "single points in four functionals, with PBE0's charges and bond orders, in the DFT code (6 atoms): 17 s on 4 vCPUs (AMD EPYC).", "PBE0 single points without and with spin–orbit coupling, in the DFT code, 2 runs (61 atoms): 413 to 585 s each on 32 vCPUs (AMD EPYC, Intel Xeon).", "PBE0 single points without and with spin–orbit coupling, in the DFT code (55 atoms): 667 s on 16 vCPUs (AMD EPYC).", "PBE0 single points without and with spin–orbit coupling, in the DFT code (6 atoms): 3 s on 4 vCPUs (AMD EPYC).", "search for the saddle point, with the learned potential OrbMol-v2 (61 atoms): 3,812 s on 4 vCPUs (AMD EPYC).", "PBE0-D3(BJ) saddle search and vibrations, in the DFT code (61 atoms): 1,881 s on 32 vCPUs (AMD EPYC)."]}